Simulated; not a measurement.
{"formula": "FePd15Bi4", "space_group": "P4/mmm", "property": "magnetic ground state among collinear orders", "method": {"name": "r²SCAN", "program": "dft", "known_error": "On metals of V to Ni other than oxides and halides in our tests, it told rightly whether a magnet has a net moment or is an antiferromagnet in 82 of 96, made strong magnets' net moments 14% too large on average, and gave moments to 13 of 22 that have no magnetic order. Its competing phases and elements may have used any of our builds. Put on one zero, their energies agreed within 0.13 meV per atom in nine of ten, but about one magnetic run in fifty ended in another state."}, "notes": ["The moments are spins alone, and a site's is that within a sphere whose radius is about 0.4 of its atom's shortest bond.", "A label such as Pd1 counts that element's sites, in the structure's order.", "The values with spin–orbit coupling rest on a further run, with no atom moved and the spins started along c. All the others leave it out.", "Moments that are too large can reverse the polarisation's sign, as they do in iron.", "r²SCAN puts the magnetic metals Cr, Fe and Co too low in energy beside many of their compounds, so one that has been made can seem unstable, most of all where that element is among its competing phases.", "In our tests r²SCAN made most magnetic metals' net moments too large, a few by over half. A weak moment can be several times too large, and even a large one may not be real."], "caution": "Some of these results are doubtful; see the notes after them.", "values": {"magnetic_order": "ferromagnetic", "kind_of_order_is_decided_in_this_method": false, "net_moment_μB_per_formula_unit": 4.04, "magnetisation_T": 0.14, "site_moments_μB": {"Fe": 3.59, "Pd1": 0.2, "Pd5": 0.14}, "spin_polarisation_at_fermi_level_percent": -22, "with_spin_orbit": {"sizes_of_spin_moments_μB": {"Fe": 3.6, "Pd": {"from": 0.0, "to": 0.21}}, "net_spin_moment_μB_per_formula_unit": 4.26}, "without_it_on_the_same_k_points": {"sizes_of_spin_moments_μB": {"Fe": 3.59, "Pd": {"from": 0.01, "to": 0.2}}, "net_spin_moment_μB_per_formula_unit": 4.13}, "list_of_orders": [{"order": "parallel spins", "energy_meV_per_magnetic_atom": 0}, {"order": "spins opposed in none of the Fe–Fe pairs at 4.07 Å and all at 20.15 Å", "energy_meV_per_magnetic_atom": 4.5}, {"order": "spins opposed in 1/4 of the Fe–Fe pairs at 4.07 Å and none at 20.15 Å", "energy_meV_per_magnetic_atom": 33}, {"order": "spins opposed in all of the Fe–Fe pairs at 4.07 Å and all at 20.15 Å", "energy_meV_per_magnetic_atom": 45}]}, "structure": {"cell": {"a": 4.069, "c": 20.146}, "sites": [["Fe", "1a", 0, 0, 0], ["Pd", "1c", 0.5, 0.5, 0], ["Pd", "2e", 0, 0.5, 0.5], ["Pd", "2h", 0.5, 0.5, 0.1957], ["Pd", "2h", 0.5, 0.5, 0.3985], ["Pd", "4i", 0, 0.5, 0.089], ["Pd", "4i", 0, 0.5, 0.2956], ["Bi", "2g", 0, 0, 0.1884], ["Bi", "2g", 0, 0, 0.3963]], "relaxed_in": "r²SCAN", "starting_structure": "a calculated one from the Alexandria database"}, "ground_state": {"method": "r²SCAN", "program": "dft", "energy_above_hull_meV_per_atom": 20}, "notes_on_the_results": {"notes": ["By their coarse meshes of k-points, the list's energies can be several meV off.", "The polarisation is averaged over about 0.1 eV, and is negative since it favours the minority spin.", "The magnetic order is undecided, since the lowest states are too close to rank with confidence. One of them has opposed spins and no net moment, and the values are for another.", "This is the lowest state found from eight collinear starts. The list's distances and energies, per Fe, are from rougher runs with fewer k-points, on the structure relaxed from parallel spins. With the full k-points, and relaxed only where that promised a gain, the best other state lies 0.1 meV per Fe higher. The list leaves out further states, from +48 up."]}}